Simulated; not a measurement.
{"material": "monolayer InSe on Ti(0001)", "family": "contacts to monolayer semiconductors", "design": {"channel": "InSe", "contact": "Ti", "face": null}, "system": "monolayer InSe on Ti(0001)", "channel": "InSe", "contact": "Ti", "contact_structure": "hcp", "contact_face": "(0001)", "method": "One unstrained sheet on a slab of the contact, relaxed in r²SCAN+rVV10 by our DFT code, with 0.1 eV of Gaussian smearing, from a structure that the learned potential PET-MAD had chosen and relaxed. The free sheet's HSE06 band edges, with spin–orbit shifts from r²SCAN in VASP, are placed by the electrostatic potential at the sheet's innermost atoms. The values are the cells' weighted mean.", "check_against_measurements": {"summary": "Against published spectra of 18 monolayers on clean conductors (such as those of Bruix et al.), hole barriers were 0.20 eV off (root mean square, and 0.64 at worst), and the change from one channel to another 0.13 eV off, while three monolayer transistors' electron barriers (Xing et al. and Liu et al.) were 0.16 to 0.63 eV under the calculated ones. The change from one contact to another is much less sure: in those spectra it was 0.23 eV off, no better than predicting no change (0.20), and in devices, mostly of thicker flakes that were calculated as one sheet, it was 0.34 eV off against 0.42, a gain that rests on one laboratory's series, with only 5 of 14 large calculated changes measured at half their size or more. One more measured contact gave no result, as its relaxation didn't settle. A later comparison, with one spectrum each of MoSSe, WSSe, PtTe₂, phosphorene, arsenene and PbI₂ (such as that of Sakano et al.), was worse: their hole barriers were 0.38 eV off (0.73 for phosphorene), and a change of channel 0.41 eV, against 0.73 for predicting none. Beyond those, only the dichalcogenides of Mo and W, PtSe₂, InSe and GaSe were compared. The other properties, the metallic compounds and most of the other contacts weren't.", "properties": {"electron barrier": {"bar": "missed, with an error of 0.23 eV in a change of contact in spectra, against 0.20 for predicting no change, though it met the bar in devices and, over all the spectra, for a change of channel", "least_change_taken_as_resolved": "0.45 eV"}, "hole barrier": {"bar": "missed, with an error of 0.23 eV in a change of contact in spectra, against 0.20 for predicting no change, though it met the bar in devices and, over all the spectra, for a change of channel", "least_change_taken_as_resolved": "0.45 eV"}}, "failed": {"a barrier's change between two contacts, against spectra": "an error in a change of 0.23 eV, against a bar of 0.40 and 0.20 for predicting no change, though it beat that against devices"}}, "limits": "This is an ideal, clean and static contact to an undoped sheet, unlike a metal that is evaporated straight onto one. The free sheet's edges are moved rigidly, which leaves out the contact's screening of the gap and the mixing of their states. Barriers read from transistors can be far lower. Only pure Fe, Co and Ni have spin, and no charge density wave is looked for, though a contact's free top layer can relax into one. The sheet can shift one thin slab's work function by up to about 0.3 eV.", "caution": "Some of these results are doubtful; see the notes after them.", "definitions": "The electron barrier is the sheet's conduction edge less the Fermi level, and the hole barrier the Fermi level less its valence edge. The spacing is between the two facing planes of atoms. The work of separation parts the two without letting either relax.", "free_sheet": {"structure": "GaSe type", "lattice_A": [4.007, 4.007], "ionisation_energy_eV": 6.473, "electron_affinity_eV": 4.061}, "values": {"electron_barrier_eV": 1.032, "hole_barrier_eV": 1.38, "work_function_of_slab_underside_eV": 4.602, "vacuum_level_change_on_adding_sheet_eV": 0.554, "rigid_work_of_separation_J_per_m2": 5.05, "spacing_between_outer_planes_A": 1.902}, "cells": [{"contact_thickness": "4 planes", "contact_strains": [0.0043, 0.0043], "area_A2": 97.34, "weight": 0.5, "values": {"electron_barrier_eV": 1.026, "hole_barrier_eV": 1.386, "work_function_of_slab_underside_eV": 4.593, "vacuum_level_change_on_adding_sheet_eV": 0.556, "rigid_work_of_separation_J_per_m2": 5.015, "spacing_between_outer_planes_A": 1.901}, "largest_force_eV_per_A": 0.017, "structure_from_learned_potential": {"cell_A": [[-2.004, 10.411, 0.0], [-8.014, -6.941, 0.0], [0.0, 0.0, 29.11]], "symbols": ["In", "In", "Se", "Se", "In", "In", "Se", "Se", "In", "In", "Se", "Se", "In", "In", "Se", "Se", "In", "In", "Se", "Se", "In", "In", "Se", "Se", "In", "In", "Se", "Se", "Ti", "Ti", "Ti", "Ti", "Ti", "Ti", "Ti", "Ti", "Ti", "Ti", "Ti", "Ti", "Ti", "Ti", "Ti", "Ti", "Ti", "Ti", "Ti", "Ti", "Ti", "Ti", "Ti", "Ti", "Ti", "Ti", "Ti", "Ti", "Ti", "Ti", "Ti", "Ti", "Ti", "Ti", "Ti", "Ti", "Ti", "Ti", "Ti", "Ti", "Ti", "Ti", "Ti", "Ti", "Ti", "Ti", "Ti", "Ti", "Ti", "Ti", "Ti", "Ti"], "positions_A": [[-8.224, 4.372, 20.813], [-7.676, 3.554, 18.173], [-8.037, 6.717, 21.95], [-8.012, 7.459, 15.932], [-9.968, 7.822, 20.55], [-9.77, 8.604, 17.766], [-10.048, 9.981, 22.11], [-9.423, 11.014, 15.586], [-6.086, 7.53, 20.275], [-5.775, 5.76, 18.07], [-6.124, 10.148, 20.552], [-6.206, 10.26, 15.813], [-8.515, 11.326, 20.387], [-10.739, 11.275, 18.412], [-8.089, 13.514, 21.785], [-7.353, 14.045, 15.59], [-2.127, 7.626, 20.81], [-2.272, 8.641, 16.223], [-2.514, 10.202, 21.473], [-0.572, 11.158, 15.673], [-3.932, 11.293, 19.435], [-3.649, 11.365, 16.445], [-4.148, 13.395, 21.061], [-3.541, 14.63, 15.855], [-6.244, 14.792, 20.206], [-6.773, 12.471, 17.869], [-6.199, 16.92, 21.899], [-6.322, 17.121, 15.788], [-0.065, -0.035, 13.849], [-1.168, 2.67, 13.873], [-2.794, 0.307, 13.823], [-4.619, -2.071, 14.031], [-6.336, -4.475, 13.87], [-2.583, 5.468, 13.952], [-4.007, 2.896, 13.731], [-5.728, 0.455, 13.799], [-7.58, -1.78, 14.195], [-3.723, 8.091, 13.775], [-5.464, 5.55, 13.851], [-7.126, 3.054, 13.919], [-8.915, 0.736, 13.672], [-1.541, -0.712, 11.589], [-2.774, 1.958, 11.589], [-4.47, -0.445, 11.589], [-6.165, -2.847, 11.589], [-7.86, -5.25, 11.589], [-4.007, 4.627, 11.589], [-5.702, 2.224, 11.589], [-7.398, -0.178, 11.589], [-1.079, 4.36, 11.589], [-5.24, 7.296, 11.589], [-6.935, 4.894, 11.589], [-8.631, 2.492, 11.589], [-2.312, 7.03, 11.589], [0.0, 0.0, 9.172], [-1.233, 2.669, 9.172], [-2.928, 0.267, 9.172], [-4.624, -2.136, 9.172], [-6.319, -4.538, 9.172], [-2.466, 5.339, 9.172], [-4.161, 2.936, 9.172], [-5.857, 0.534, 9.172], [-7.552, -1.869, 9.172], [-3.699, 8.008, 9.172], [-5.394, 5.606, 9.172], [-7.09, 3.203, 9.172], [-8.785, 0.801, 9.172], [-1.541, -0.712, 7.0], [-2.774, 1.958, 7.0], [-4.47, -0.445, 7.0], [-6.165, -2.847, 7.0], [-7.86, -5.25, 7.0], [-4.007, 4.627, 7.0], [-5.702, 2.224, 7.0], [-7.398, -0.178, 7.0], [-1.079, 4.36, 7.0], [-5.24, 7.296, 7.0], [-6.935, 4.894, 7.0], [-8.631, 2.492, 7.0], [-2.312, 7.03, 7.0]]}, "structure_after_dft": {"cell_A": [[-2.004, 10.411, 0.0], [-8.014, -6.941, 0.0], [0.0, 0.0, 29.11]], "symbols": ["In", "In", "Se", "Se", "In", "In", "Se", "Se", "In", "In", "Se", "Se", "In", "In", "Se", "Se", "In", "In", "Se", "Se", "In", "In", "Se", "Se", "In", "In", "Se", "Se", "Ti", "Ti", "Ti", "Ti", "Ti", "Ti", "Ti", "Ti", "Ti", "Ti", "Ti", "Ti", "Ti", "Ti", "Ti", "Ti", "Ti", "Ti", "Ti", "Ti", "Ti", "Ti", "Ti", "Ti", "Ti", "Ti", "Ti", "Ti", "Ti", "Ti", "Ti", "Ti", "Ti", "Ti", "Ti", "Ti", "Ti", "Ti", "Ti", "Ti", "Ti", "Ti", "Ti", "Ti", "Ti", "Ti", "Ti", "Ti", "Ti", "Ti", "Ti", "Ti"], "positions_A": [[-8.592, 3.999, 20.746], [-7.776, 3.083, 18.233], [-8.345, 6.317, 21.971], [-8.322, 7.605, 15.808], [-10.234, 7.41, 20.483], [-10.024, 8.466, 17.829], [-10.262, 9.589, 22.076], [-9.412, 11.207, 15.593], [-6.416, 7.131, 20.328], [-5.841, 5.35, 18.147], [-6.612, 9.672, 19.556], [-6.274, 10.555, 15.72], [-8.835, 10.979, 20.328], [-11.218, 10.961, 18.496], [-8.319, 13.193, 21.619], [-7.352, 14.281, 15.638], [-2.404, 7.318, 20.932], [-2.337, 8.165, 16.13], [-2.854, 9.861, 21.606], [-0.616, 11.179, 15.757], [-4.132, 10.95, 19.426], [-3.542, 11.02, 16.457], [-4.356, 12.974, 21.215], [-3.836, 14.475, 15.765], [-6.276, 14.477, 20.249], [-6.891, 12.493, 17.909], [-6.493, 16.582, 21.952], [-7.017, 17.593, 15.802], [-0.047, -0.059, 13.864], [-1.19, 2.618, 13.82], [-2.783, 0.258, 13.754], [-4.6, -2.092, 13.988], [-6.321, -4.495, 13.872], [-2.499, 5.462, 13.807], [-4.053, 2.85, 13.826], [-5.808, 0.49, 13.739], [-7.66, -1.788, 13.904], [-3.719, 8.039, 13.741], [-5.416, 5.612, 13.814], [-7.117, 3.111, 13.92], [-8.904, 0.776, 13.674], [-1.541, -0.712, 11.597], [-2.774, 1.958, 11.597], [-4.47, -0.445, 11.597], [-6.165, -2.847, 11.597], [-7.86, -5.25, 11.597], [-4.007, 4.627, 11.597], [-5.702, 2.224, 11.597], [-7.398, -0.178, 11.597], [-1.079, 4.36, 11.597], [-5.24, 7.296, 11.597], [-6.935, 4.894, 11.597], [-8.631, 2.492, 11.597], [-2.312, 7.03, 11.597], [0.0, 0.0, 9.189], [-1.233, 2.669, 9.189], [-2.928, 0.267, 9.189], [-4.624, -2.136, 9.189], [-6.319, -4.538, 9.189], [-2.466, 5.339, 9.189], [-4.161, 2.936, 9.189], [-5.857, 0.534, 9.189], [-7.552, -1.869, 9.189], [-3.699, 8.008, 9.189], [-5.394, 5.606, 9.189], [-7.09, 3.203, 9.189], [-8.785, 0.801, 9.189], [-1.541, -0.712, 7.045], [-2.774, 1.958, 7.045], [-4.47, -0.445, 7.045], [-6.165, -2.847, 7.045], [-7.86, -5.25, 7.045], [-4.007, 4.627, 7.045], [-5.702, 2.224, 7.045], [-7.398, -0.178, 7.045], [-1.079, 4.36, 7.045], [-5.24, 7.296, 7.045], [-6.935, 4.894, 7.045], [-8.631, 2.492, 7.045], [-2.312, 7.03, 7.045]]}}, {"contact_thickness": "5 planes", "contact_strains": [0.0043, 0.0043], "area_A2": 97.34, "weight": 0.5, "values": {"electron_barrier_eV": 1.038, "hole_barrier_eV": 1.374, "work_function_of_slab_underside_eV": 4.611, "vacuum_level_change_on_adding_sheet_eV": 0.551, "rigid_work_of_separation_J_per_m2": 5.085, "spacing_between_outer_planes_A": 1.902}, "largest_force_eV_per_A": 0.01, "structure_from_learned_potential": {"cell_A": [[-2.004, 10.411, 0.0], [-8.014, -6.941, 0.0], [0.0, 0.0, 31.425]], "symbols": ["In", "In", "Se", "Se", "In", "In", "Se", "Se", "In", "In", "Se", "Se", "In", "In", "Se", "Se", "In", "In", "Se", "Se", "In", "In", "Se", "Se", "In", "In", "Se", "Se", "Ti", "Ti", "Ti", "Ti", "Ti", "Ti", "Ti", "Ti", "Ti", "Ti", "Ti", "Ti", "Ti", "Ti", "Ti", "Ti", "Ti", "Ti", "Ti", "Ti", "Ti", "Ti", "Ti", "Ti", "Ti", "Ti", "Ti", "Ti", "Ti", "Ti", "Ti", "Ti", "Ti", "Ti", "Ti", "Ti", "Ti", "Ti", "Ti", "Ti", "Ti", "Ti", "Ti", "Ti", "Ti", "Ti", "Ti", "Ti", "Ti", "Ti", "Ti", "Ti", "Ti", "Ti", "Ti", "Ti", "Ti", "Ti", "Ti", "Ti", "Ti", "Ti", "Ti", "Ti", "Ti"], "positions_A": [[-8.185, 4.379, 23.116], [-7.522, 3.682, 20.465], [-8.027, 6.735, 24.255], [-7.952, 7.412, 18.25], [-9.951, 7.839, 22.85], [-9.706, 8.59, 20.07], [-10.05, 9.978, 24.425], [-9.44, 10.936, 17.936], [-6.075, 7.663, 22.648], [-5.979, 6.108, 20.301], [-6.038, 10.24, 23.076], [-6.193, 10.209, 18.153], [-8.438, 11.338, 22.786], [-10.533, 11.358, 20.715], [-8.066, 13.556, 24.135], [-7.36, 13.992, 17.912], [-2.064, 7.63, 23.037], [-2.254, 8.644, 18.608], [-2.474, 10.2, 23.725], [-0.575, 11.153, 17.996], [-3.923, 11.318, 21.742], [-3.645, 11.354, 18.771], [-4.165, 13.472, 23.268], [-3.515, 14.615, 18.212], [-6.342, 14.804, 22.36], [-6.726, 12.41, 20.174], [-6.158, 16.917, 24.09], [-6.275, 17.084, 18.136], [-0.074, -0.049, 16.193], [-1.164, 2.659, 16.218], [-2.802, 0.312, 16.16], [-4.638, -2.054, 16.324], [-6.335, -4.486, 16.187], [-2.566, 5.45, 16.297], [-3.991, 2.9, 16.049], [-5.722, 0.477, 16.164], [-7.58, -1.794, 16.546], [-3.72, 8.085, 16.134], [-5.456, 5.541, 16.193], [-7.134, 3.074, 16.226], [-8.919, 0.733, 16.01], [-1.541, -0.712, 13.911], [-2.774, 1.958, 13.911], [-4.47, -0.445, 13.911], [-6.165, -2.847, 13.911], [-7.86, -5.25, 13.911], [-4.007, 4.627, 13.911], [-5.702, 2.224, 13.911], [-7.398, -0.178, 13.911], [-1.079, 4.36, 13.911], [-5.24, 7.296, 13.911], [-6.935, 4.894, 13.911], [-8.631, 2.492, 13.911], [-2.312, 7.03, 13.911], [0.0, 0.0, 11.563], [-1.233, 2.669, 11.563], [-2.928, 0.267, 11.563], [-4.624, -2.136, 11.563], [-6.319, -4.538, 11.563], [-2.466, 5.339, 11.563], [-4.161, 2.936, 11.563], [-5.857, 0.534, 11.563], [-7.552, -1.869, 11.563], [-3.699, 8.008, 11.563], [-5.394, 5.606, 11.563], [-7.09, 3.203, 11.563], [-8.785, 0.801, 11.563], [-1.541, -0.712, 9.176], [-2.774, 1.958, 9.176], [-4.47, -0.445, 9.176], [-6.165, -2.847, 9.176], [-7.86, -5.25, 9.176], [-4.007, 4.627, 9.176], [-5.702, 2.224, 9.176], [-7.398, -0.178, 9.176], [-1.079, 4.36, 9.176], [-5.24, 7.296, 9.176], [-6.935, 4.894, 9.176], [-8.631, 2.492, 9.176], [-2.312, 7.03, 9.176], [0.0, 0.0, 7.0], [-1.233, 2.669, 7.0], [-2.928, 0.267, 7.0], [-4.624, -2.136, 7.0], [-6.319, -4.538, 7.0], [-2.466, 5.339, 7.0], [-4.161, 2.936, 7.0], [-5.857, 0.534, 7.0], [-7.552, -1.869, 7.0], [-3.699, 8.008, 7.0], [-5.394, 5.606, 7.0], [-7.09, 3.203, 7.0], [-8.785, 0.801, 7.0]]}, "structure_after_dft": {"cell_A": [[-2.004, 10.411, 0.0], [-8.014, -6.941, 0.0], [0.0, 0.0, 31.425]], "symbols": ["In", "In", "Se", "Se", "In", "In", "Se", "Se", "In", "In", "Se", "Se", "In", "In", "Se", "Se", "In", "In", "Se", "Se", "In", "In", "Se", "Se", "In", "In", "Se", "Se", "Ti", "Ti", "Ti", "Ti", "Ti", "Ti", "Ti", "Ti", "Ti", "Ti", "Ti", "Ti", "Ti", "Ti", "Ti", "Ti", "Ti", "Ti", "Ti", "Ti", "Ti", "Ti", "Ti", "Ti", "Ti", "Ti", "Ti", "Ti", "Ti", "Ti", "Ti", "Ti", "Ti", "Ti", "Ti", "Ti", "Ti", "Ti", "Ti", "Ti", "Ti", "Ti", "Ti", "Ti", "Ti", "Ti", "Ti", "Ti", "Ti", "Ti", "Ti", "Ti", "Ti", "Ti", "Ti", "Ti", "Ti", "Ti", "Ti", "Ti", "Ti", "Ti", "Ti", "Ti", "Ti"], "positions_A": [[-8.634, 4.02, 23.075], [-7.843, 3.134, 20.545], [-8.376, 6.334, 24.305], [-8.339, 7.648, 18.115], [-10.259, 7.42, 22.802], [-10.039, 8.48, 20.151], [-10.292, 9.596, 24.399], [-9.412, 11.282, 17.897], [-6.444, 7.139, 22.658], [-5.887, 5.366, 20.466], [-6.643, 9.675, 21.868], [-6.278, 10.632, 18.02], [-8.856, 10.988, 22.663], [-11.212, 10.987, 20.827], [-8.354, 13.212, 23.932], [-7.361, 14.308, 17.95], [-2.43, 7.328, 23.244], [-2.329, 8.03, 18.428], [-2.892, 9.865, 23.931], [-0.633, 11.203, 18.057], [-4.15, 10.932, 21.731], [-3.528, 10.921, 18.764], [-4.384, 12.972, 23.504], [-3.854, 14.45, 18.077], [-6.304, 14.49, 22.555], [-6.962, 12.524, 20.233], [-6.513, 16.584, 24.27], [-7.065, 17.63, 18.118], [-0.053, -0.062, 16.166], [-1.192, 2.611, 16.134], [-2.792, 0.258, 16.054], [-4.602, -2.091, 16.274], [-6.325, -4.473, 16.189], [-2.494, 5.453, 16.114], [-4.057, 2.851, 16.148], [-5.821, 0.495, 16.045], [-7.664, -1.805, 16.191], [-3.725, 8.029, 16.053], [-5.407, 5.625, 16.129], [-7.119, 3.125, 16.231], [-8.904, 0.774, 15.975], [-1.541, -0.712, 13.885], [-2.774, 1.958, 13.885], [-4.47, -0.445, 13.885], [-6.165, -2.847, 13.885], [-7.86, -5.25, 13.885], [-4.007, 4.627, 13.885], [-5.702, 2.224, 13.885], [-7.398, -0.178, 13.885], [-1.079, 4.36, 13.885], [-5.24, 7.296, 13.885], [-6.935, 4.894, 13.885], [-8.631, 2.492, 13.885], [-2.312, 7.03, 13.885], [0.0, 0.0, 11.575], [-1.233, 2.669, 11.575], [-2.928, 0.267, 11.575], [-4.624, -2.136, 11.575], [-6.319, -4.538, 11.575], [-2.466, 5.339, 11.575], [-4.161, 2.936, 11.575], [-5.857, 0.534, 11.575], [-7.552, -1.869, 11.575], [-3.699, 8.008, 11.575], [-5.394, 5.606, 11.575], [-7.09, 3.203, 11.575], [-8.785, 0.801, 11.575], [-1.541, -0.712, 9.203], [-2.774, 1.958, 9.203], [-4.47, -0.445, 9.203], [-6.165, -2.847, 9.203], [-7.86, -5.25, 9.203], [-4.007, 4.627, 9.203], [-5.702, 2.224, 9.203], [-7.398, -0.178, 9.203], [-1.079, 4.36, 9.203], [-5.24, 7.296, 9.203], [-6.935, 4.894, 9.203], [-8.631, 2.492, 9.203], [-2.312, 7.03, 9.203], [0.0, 0.0, 7.057], [-1.233, 2.669, 7.057], [-2.928, 0.267, 7.057], [-4.624, -2.136, 7.057], [-6.319, -4.538, 7.057], [-2.466, 5.339, 7.057], [-4.161, 2.936, 7.057], [-5.857, 0.534, 7.057], [-7.552, -1.869, 7.057], [-3.699, 8.008, 7.057], [-5.394, 5.606, 7.057], [-7.09, 3.203, 7.057], [-8.785, 0.801, 7.057]]}}], "notes_on_the_results": {"notes": ["a bond in the sheet has changed by over 10%, so the barriers only say where the free sheet's edges would lie"]}, "run_times": ["starting structure from the learned potential PET-MAD, 2 runs (80 to 93 atoms): 97 to 112 s each on 16 vCPUs (AMD EPYC).", "r²SCAN+rVV10 relaxation in our DFT code, 3 runs (80 to 93 atoms): 847 to 3,746 s each on 16 vCPUs (AMD EPYC).", "r²SCAN+rVV10 single point in our DFT code, 2 runs (80 to 93 atoms): 167 to 172 s each on 60 vCPUs (AMD EPYC).", "r²SCAN+rVV10 single points on the whole and its two parts in our DFT code, 2 runs (80 to 93 atoms): 239 to 286 s each on 16 vCPUs (AMD EPYC)."]}